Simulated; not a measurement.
{"formula": "Cs4MgCdPb2", "space_group": "C2/m", "property": "refractive index and optical absorption", "method": {"name": "r²SCAN with spin–orbit coupling, by independent particles, with the shift that would give HSE06's gap without the coupling, and without excitons, local fields or phonons", "program": "dft", "known_error": "In our tests it missed 15 measured gaps of compounds of Tl, Pb or Bi by 0.4 eV on average, mostly too low, and eight refractive indices were 4% too high."}, "notes": ["Each transition is smeared by 0.1 eV, which limits how well an onset is placed.", "The remaining notes are on the crystal's structure and ground state.", "Without spin–orbit coupling, the gap in r²SCAN of a compound of Pb, Bi or Po can be far wider than the real one, as it is in PbTe and Bi₂Te₃.", "With spin–orbit coupling a gap in r²SCAN is usually too narrow, so it needn't be nearer the real one than the gap without."], "structure": {"cell": {"a": 9.059, "b": 12.222, "c": 6.99, "beta": 90.12}, "sites": [["Cs", "8j", 0.1427, 0.3317, 0.2533], ["Mg", "2a", 0, 0, 0], ["Cd", "2c", 0, 0, 0.5], ["Pb", "4i", 0.2471, 0, 0.2482]], "relaxed_in": "r²SCAN", "starting_structure": "a calculated one from the Open Quantum Materials Database"}, "values": {"refractive_index_at_long_wavelengths": 3.41, "electronic_permittivity": 11.6, "refractive_index_at_589_nm": 2.79, "refractive_index_at_589_nm_by_polarisation": {"nearly perpendicular to the bc plane": 2.89, "at 9° from c": 3.12, "along b": 2.44}, "birefringence_at_long_wavelengths": 0.798, "birefringence_at_589_nm": 0.68, "abbe_number": null, "onset_of_direct_absorption_at_1_per_μm_eV": 0.73, "onset_above_band_gap_eV": 0.36, "onset_of_direct_absorption_at_10_per_μm_eV": 1.17, "direct_absorption_at_589_nm_per_μm": 51, "efficiency_of_an_ideal_solar_cell_0.5_μm_thick_by_direct_absorption_percent": 7.2}, "ground_state": {"method": "r²SCAN", "program": "dft", "energy_above_hull_meV_per_atom": 0, "magnetic_order": "none"}, "notes_on_the_results": {"notes": ["Every transition is moved up by 0.05 eV, which without the coupling would make the least direct gap 0.50 eV, as in HSE06. The coupling widens r²SCAN's least direct gap by 0.08 eV, to 0.53 eV, which the shift makes 0.58 eV. It narrows r²SCAN's band gap by 0.13 eV, and the same change turns the 0.50 eV in HSE06 into 0.37 eV.", "Some polarisation reaches 1 per μm at 0.58 eV, and at 0.86 eV all of them do, a spread of 0.28 eV. The first polarisation lies along b and the last along a, 90° apart.", "Up to 8 eV, the mean ε₂, smoothed by 0.1 eV, has peaks of 17 at 1.7 eV and 6.0 at 3.8 eV.", "Light of 589 nm lies above the direct gap, so the index there is the real part of a complex one, which we haven't tested and which can change fast with the wavelength. The mean index doesn't rise from 656 nm to 486, where it is 3.22 and 1.89, so it has no Abbe number.", "Sunlight (AM1.5G) offers 67.2 mA/cm² above the band gap of 0.37 eV, of which a film 500 nm thick on a mirror, with no reflection at its front, absorbs 59.1 by direct transitions. With only the radiative loss of a perfect absorber with that gap, a film's efficiency would be 7.2%.", "Without the coupling, by the same functional and shift, absorption would reach 1 per μm at 0.88 eV, which is 0.38 eV above its band gap of 0.50 eV; the spread between polarisations would be 0.57 eV; at 589 nm the absorption would be 65 per μm and the index 2.99; a film's efficiency would be 12.5%."]}, "run_times": {"this_property": ["r²SCAN single point, 2 runs (8 atoms): 11 s (24 k-points) and 25 s (96 k-points) on 4 vCPUs (Intel Xeon).", "HSE06 single point with band energies (8 atoms, 36 k-points, bands at 5 k-points): 28 s on 16 vCPUs (Intel Xeon).", "r²SCAN+SOC single point with band energies (8 atoms, 36 k-points, with a search for the band edges over many further k-points): 19 s on 16 vCPUs (Intel Xeon).", "r²SCAN+SOC ground state and band symmetries (8 atoms, 4×4×4 k-mesh): 61 s on 16 vCPUs (Intel Xeon).", "r²SCAN+SOC single point with independent-particle optics (8 atoms, 90 k-points, 720-point k-mesh for the optics, 222 bands): 7.9 min on 16 vCPUs (Intel Xeon).", "r²SCAN single point with independent-particle optics (8 atoms, 90 k-points, 720-point k-mesh for the optics, 111 bands): 1.9 min on 16 vCPUs (Intel Xeon).", "r²SCAN single point with independent-particle optics (8 atoms, 96 k-points, 48-point k-mesh for the optics, 111 bands, k·p interpolation between the k-points): 1.9 min on 4 vCPUs (Intel Xeon).", "Together these used 3.3 vCPU-hours."]}}